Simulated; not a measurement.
{"fragment": "cyclo[C(CH)CH(O)CHCCCH]", "formula": "C7H4O", "face": "Ru(10-11)", "about": "Part of a network of reactions for the thermal atomic layer deposition of Ru on itself. The slab was cut from the crystal at rev-vdW-DF2's lattice (a = 2.711, c = 4.276 Å), and is 6.5 Å thick, with its lowest 50% of atoms held. In rev-vdW-DF2 its surface energy is 10% above that of the lowest face that was tried, (0001). In rev-vdW-DF2's tests of this slab with Cl, CO and an adatom, a finer k-mesh than the energies' moved an energy of adsorption by up to 0.02 eV (1.0%), a wider cell (where the site was the same) by 0.008 eV (0.4%), and more held layers by 0.09 eV (4.8%), where the percentages are of those energies' mean size.", "method": "Plane-wave PAW DFT. rev-vdW-DF2 made the structures and vibrations, from starts that learned potentials proposed, and r²SCAN+rVV10, optB88-vdW and RPBE are single points on those structures. optB88-vdW is close kin to rev-vdW-DF2, so their agreement shows little, and RPBE has no dispersion, so it binds large fragments too weakly. A star marks what is adsorbed. Each fragment is alone in its cell on a clean face, where a film that grows is crowded and rough. Energies are electronic, with no zero-point energy unless they say so. The slab is Ru56, with its lowest 28 atoms held, in a cell of 0.93 nm² by 22.5 Å, with a dipole correction. Its k-mesh is 2×2 shifted for structures and 3×3 for energies, which are extrapolated from a Gaussian smearing of 0.2 eV. Each energy had a search for lower electronic states. rev-vdW-DF2's also tested for a magnet, and the other methods have spin only where it found one. Free molecules and solids were relaxed in rev-vdW-DF2 too, in cells and meshes of their own, and each method has one cutoff for them and the slab. Atoms count as bonded within 1.22 times the sum of their covalent radii plus 0.1 Å, and hollows of different stacking aren't told apart. Wavenumbers are with the slab held still, so by the reduced mass the stretch of a bond to one of its atoms is too low, by up to about half where that atom is much the lighter.", "search": "The learned potential PET-MAD relaxed 112 starts, which were made by docking it at random sites. It then tried 96 changes to the lowest. Another learned potential relaxed 144 more starts. DFT relaxed 2 of the proposed structures.", "known_errors": ["Against 9 binding energies of H, O and small molecules on Ru, Rh and Ir, derived from measurements, the mean absolute error was 0.33 eV (29% of the mean size) in rev-vdW-DF2, 0.49 (43%) in r²SCAN+rVV10, 0.33 (29%) in optB88-vdW and 0.29 (25%) in RPBE. In rev-vdW-DF2, all of them were too strong. RPBE's error is mostly that of NH₃ and two alkanes, which it binds too weakly or not at all. In rev-vdW-DF2, 7 differences between them of over 0.2 eV (0.61 on average) were 25% off, and 100% had the right sign. So rev-vdW-DF2 missed our pass mark (0.2 eV and 25%, with differences under 50% off and 85% right in sign). Trends between faces are barely tested. No measured case had a halogen, a precursor or a large ligand, or was on Mo or a compound.", "A random 75 early fragments were searched again, about three times as hard and from another seed. In rev-vdW-DF2 that found a state over 0.1 eV lower (3% of a mean formation energy) in 6 of them, by at most 0.8 eV. The larger ones among them had had about 50 to 65 starts on PET-MAD, where later ones have 112."], "first_starts_that_became_something_else_on_PET-MAD": {"cyclo[C(CH)C(O)CHCCCH]* + H*": 9, "CHCCHCCCHCHO*": 7, "[CH][C]1[CH][C][C][CH]2[O][CH]12*": 4, "cyclo[C(C)CH(O)CHCCCH]* + H*": 2, "others": 7}, "formation_energy_eV": {"reaction": "7 CH4(g) + H2O(g) → cyclo[C(CH)CH(O)CHCCCH]* + 13 H2(g)", "rev-vdW-DF2": 6.62, "r²SCAN+rVV10": 7.45, "optB88-vdW": 6.8, "RPBE": 9.7, "range": "3.08 eV, 40% of their mean size (0.83 eV without RPBE)", "signs": "agree"}, "in_rev-vdW-DF2": {"bonded": "C to 2 Ru (×3); C to 1 Ru (×3); O to 2 Ru", "bonds_to_the_slab_Å": {"C1–Ru(s)": [2.08, 2.14], "C3–Ru(s)": [2.26], "C4–Ru(s)": [2.13], "C6–Ru(s)": [2.06, 2.19], "C7–Ru(s)": [2.06, 2.16], "C8–Ru(s)": [2.19], "O12–Ru(s)": [2.12, 2.14]}, "own_bonds_Å": {"C1–C3": 1.45, "C3–C4": 1.47, "C4–C6": 1.44, "C6–C7": 1.43, "C7–C8": 1.44, "C3–C10": 1.54, "C8–C10": 1.53, "C10–O12": 1.47}, "bader_charge_e": -1.48, "bader_charges_e": {"C1": -0.32, "C3": -0.1, "C4": -0.11, "C6": -0.27, "C7": -0.27, "C8": -0.12, "C10": 0.44, "O12": -0.92}, "work_function_eV": {"clean": 5.2, "with_it": 4.73}, "d_band_centre_of_the_bonded_atoms_when_clean_eV": -1.38, "largest_move_of_a_slab_atom_Å": 0.14, "wavenumbers_cm-1": "176 207 240 342 365 389 410 418 467 486 541 558 571 583 636 717 742 785 797 846 879 922 967 1026 1125 1157 1183 1201 1222 1276 1304 1331 2874 3018 3037 3045", "poses_and_their_eV_above_it_on_the_structures_mesh": [["C to 2 Ru (×3); C to 1 Ru (×3); O to 2 Ru", 0.0], ["C to 2 Ru (×3); C to 1 Ru (×3); O to 2 Ru", 0.4]], "structure_Å": "C1 0.00 0.00 1.69; H2 0.90 -0.14 2.30; C3 -1.22 -0.73 1.96; C4 -2.50 -0.01 1.84; H5 -2.56 1.01 2.22; C6 -3.65 -0.74 1.39; C7 -3.62 -2.18 1.40; C8 -2.50 -2.91 1.89; H9 -2.63 -3.94 2.26; C10 -1.23 -2.21 2.39; H11 -1.09 -2.36 3.48; O12 -0.07 -2.80 1.71; Ru(s) -0.16 1.32 0.10; Ru(s) -0.14 -1.42 0.10; Ru(s) -2.45 -0.04 -0.29; Ru(s) -5.10 -0.04 0.11; Ru(s) -2.45 -2.82 -0.30; Ru(s) -5.10 -2.82 0.11; Ru(s) -0.19 -4.16 0.07"}, "run_times": ["a search for a fragment's poses with the learned potential PET-MAD (68 atoms): 793 s on 16 vCPUs (Intel Xeon).", "relaxations with a learned potential, and not DFT (68 atoms): 28 s on one shared H100.", "rev-vdW-DF2 relaxation of a slab, 3 runs (56 to 68 atoms): 27 to 224 s each on 16 vCPUs (AMD EPYC, Intel Xeon).", "rev-vdW-DF2 single point on a slab, with a search for lower electronic states, 3 runs (56 to 68 atoms): 19 to 245 s each on 16 vCPUs (AMD EPYC).", "r²SCAN+rVV10 single point on a slab, with a search for lower electronic states, 2 runs (56 to 68 atoms): 134 to 195 s each on 16 vCPUs (AMD EPYC, Intel Xeon).", "optB88-vdW single point on a slab, with a search for lower electronic states, 2 runs (56 to 68 atoms): 40 to 45 s each on 16 vCPUs (AMD EPYC).", "RPBE single point on a slab, with a search for lower electronic states, 2 runs (56 to 68 atoms): 36 to 65 s each on 16 vCPUs (Intel Xeon).", "rev-vdW-DF2 force constants of an adsorbate by finite differences in the DFT code, 2 runs (68 atoms): 434 to 463 s each on 16 vCPUs (AMD EPYC)."]}